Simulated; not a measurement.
{"formula": "RbCmS4", "space_group": "P4/nbm", "property": "refractive index and optical absorption", "method": {"name": "r²SCAN+rVV10 by independent particles, moved to HSE06's gap, without excitons, local fields, phonons or spin–orbit coupling", "program": "dft", "known_error": "We have no test on magnets, and in our tests on 54 other crystals with direct gaps over 1.2 eV, it missed the refractive index measured below the gap by 3% on average."}, "notes": ["The onsets share the error of HSE06's gap. We have no test on such magnets, and in our tests on four magnetic dioxides of actinides HSE06 missed the measured gap by 0.3 eV on average.", "The remaining notes are on the crystal's structure and ground state.", "Nearly all the compounds of Cm from which the hull is built are copies of like elements' compounds, so a missing competing phase is likelier than usual.", "The gap in r²SCAN+rVV10 is typically 20 to 30% too narrow, by our tests.", "r²SCAN+rVV10 can choose the wrong magnetic order, or give one to a crystal that really has none."], "values": {"refractive_index_at_long_wavelengths": 2.38, "electronic_permittivity": 5.65, "refractive_index_at_589_nm": 2.53, "refractive_index_at_589_nm_by_polarisation": {"across c": 2.66, "along c": 2.24}, "birefringence_at_long_wavelengths": 0.335, "birefringence_at_589_nm": 0.414, "abbe_number": null, "onset_of_direct_absorption_at_1_per_μm_eV": 2.82, "onset_above_band_gap_eV": 0.71, "onset_of_direct_absorption_at_10_per_μm_eV": 3.25, "direct_absorption_at_589_nm_per_μm": 0, "efficiency_of_an_ideal_solar_cell_0.5_μm_thick_by_direct_absorption_percent": 5.2}, "structure": {"origin_choice": 2, "cell": {"a": 5.997, "c": 8.214}, "sites": [["Rb", "2a", 0.25, 0.25, 0], ["Cm", "2b", 0.25, 0.25, 0.5], ["S", "8m", 0.1259, 0.8741, 0.2985]], "relaxed_in": "r²SCAN+rVV10", "starting_structure": "a guess, made by putting other elements into another crystal's structure, with its cell estimated from like compounds, by learned potentials and a fit to DFT's volumes"}, "ground_state": {"method": "r²SCAN+rVV10", "program": "dft", "energy_above_hull_meV_per_atom": 2, "magnetic_order": "antiferromagnetic"}, "notes_on_the_results": {"notes": ["Every transition is moved up by 0.59 eV, which makes the least direct gap 2.61 eV, as in HSE06. The band gap in HSE06 is 2.11 eV, and without phonons nothing is absorbed between the two.", "The transition across r²SCAN+rVV10's least direct gap, at Γ, is forbidden or nearly so: its Kane energy 2|p|²/m is under 0.01 eV. The first transition at that point whose mean Kane energy is 1 eV or more lies 2.26 eV higher.", "Some polarisation reaches 1 per μm at 2.79 eV, and at 3.05 eV all of them do, a spread of 0.26 eV. By axis, it is first reached at 2.79 eV across c and 3.05 eV along c.", "Up to 10 eV, the mean ε₂, smoothed by 0.1 eV, has peaks of 3.7 at 3.7 eV, 6.3 at 5.1 eV, 8.2 at 6.0 eV and 7.3 at 7.9 eV.", "The mean index rises by 0.1487 from 656 to 486 nm, for an Abbe number of 10.3, which doesn't count, since the crystal absorbs at or near those wavelengths.", "Sunlight (AM1.5G) offers 12.4 mA/cm² above the band gap of 2.11 eV, of which a film 500 nm thick on a mirror, with no reflection at its front, absorbs 3.2 by direct transitions. With only the radiative loss of a perfect absorber with that gap, a film's efficiency would be 5.2%. With so indirect a gap a real film also absorbs with a phonon's help, as silicon does, and could be far more efficient.", "In a magnet one shift for all transitions is crude, and those within an ion's own shell, which colour many such crystals, are missing. Local fields, which are strong in a molecule or a molecular ion, would lower the index most along its bonds, and can halve the birefringence. If p, d or f levels of Cm form a band edge, spin–orbit coupling mixes them, which can brighten a weak or forbidden transition, though not one that parity forbids, and can shrink the spread between polarisations. r²SCAN+rVV10 misplaces the f levels of Cm, so the transitions from or to them are unreliable."]}, "run_times": {"this_property": ["HSE06 single point with band energies (12 atoms, 32 k-points, bands at 1 k-point, spin-polarised): 2.5 min on 16 vCPUs (Intel Xeon).", "r²SCAN+rVV10 single point with independent-particle optics, 2 runs (12 atoms, 150 k-points, spin-polarised): 78 s (1 k-point for the optics, 46 empty bands) and 4.8 min (79 empty bands, k·p interpolation between the k-points) on 16 vCPUs (Intel Xeon).", "Together these used 2.3 vCPU-hours."]}}